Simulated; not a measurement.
{"formula": "K3CoCl5", "space_group": "I4/mcm", "property": "band gap", "method": {"name": "HSE06, without phonons or spin–orbit coupling", "program": "dft", "known_error": "In our tests on 44 magnetic insulators of 3d metals, HSE06 missed the measured gap, mostly an edge of absorption, by 0.7 eV on average, and was usually too wide."}, "notes": ["Excitations within a partly filled d shell can absorb light far below this gap.", "Coordinates of k are in the reciprocal axes of the conventional cell.", "The remaining notes are on the crystal's structure and ground state.", "r²SCAN+U+rVV10 can choose the wrong magnetic order, or give one to a crystal that really has none."], "caution": "The crystal's structure or ground state is in some doubt; see the notes after the results.", "structure": {"cell": {"a": 8.282, "c": 13.976}, "sites": [["K", "4a", 0, 0, 0.25], ["K", "8h", 0.158, 0.658, 0], ["Co", "4b", 0, 0.5, 0.25], ["Cl", "4c", 0, 0, 0], ["Cl", "16l", 0.151, 0.651, 0.3506]], "relaxed_in": "r²SCAN+U+rVV10 (U = 2.3 eV on Co)", "starting_structure": "a calculated one from the Alexandria database"}, "values": {"band_gap_eV": 4.54, "gap_type": "indirect", "valence_top_at": "Γ", "conduction_bottom_at": "zone-boundary point k = (0, 0, 1)", "least_direct_gap_eV": 4.57, "least_direct_gap_at": "Γ", "sizes_of_the_largest_moments_within_atomic_spheres_μB": {"Co": 2.58}}, "ground_state": {"method": "r²SCAN+U+rVV10", "program": "dft", "energy_above_hull_meV_per_atom": 4, "band_gap_eV": 3.46, "magnetic_order": "antiferromagnetic", "kind_of_order_is_decided_in_this_method": false}, "notes_on_the_results": {"notes": ["The remaining notes are on the crystal's structure and ground state.", "The magnetic order is undecided, since the lowest states are too close to rank with confidence.", "The gap depends on the order: in r²SCAN+U+rVV10 and on the same k-points, another state, with a net moment of 3.0 μB per formula unit, has a gap that is 0.14 eV narrower."]}, "run_times": {"this_property": ["HSE06 single point with band energies (18 atoms, 16 k-points, bands at 3 k-points, spin-polarised): 80 s on 16 vCPUs (Intel Xeon)."]}}